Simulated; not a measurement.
{"formula": "Ba4Rh3Cu", "space_group": "Pmm2", "property": "magnetic ordering temperature, exchange couplings and magnons", "method": {"name": "r²SCAN linear response, with a classical Monte Carlo", "program": "The DFT code and UppASD 6.0.2"}, "notes": ["The spins are turned slightly, with all the electrons free to relax, and the energy is mapped on E = −Σ J e·e over pairs of unit vectors, so a positive J favours parallel spins.", "The Curie–Weiss temperature is much rougher than an ordering temperature, and can have the wrong sign where couplings compete.", "A coupling's neighbours are the number of such pairs that an atom of its first site has, on average.", "An element's sites are numbered as they come in the structure."], "caution": "Some of these results are doubtful; see the notes after them.", "values": {"curie_temperature_K": null, "mean_field_temperature_K": 121, "curie_weiss_temperature_K": 121, "model_keeps_the_order": true, "magnon_bandwidth_meV": 508, "mean_spins_with_what_they_induce_μB": {"Rh1": 0.22, "Rh3": 0.21}, "chief_couplings": [{"pair": "Rh1–Rh3", "distance_Å": 2.47, "neighbours": 2, "J_meV": 13.1}, {"pair": "Rh1–Rh3", "distance_Å": 8.52, "neighbours": 4, "J_meV": 0.11}, {"pair": "Rh1–Rh3", "distance_Å": 10.27, "neighbours": 2, "J_meV": 0.02}, {"pair": "Rh1–Rh1", "distance_Å": 4.66, "neighbours": 2, "J_meV": 2.4}, {"pair": "Rh3–Rh3", "distance_Å": 4.66, "neighbours": 2, "J_meV": 2.2}]}, "structure": {"cell": {"a": 4.664, "b": 4.797, "c": 10.805}, "sites": [["Ba", "1a", 0, 0, 0], ["Ba", "1b", 0, 0.5, 0.4932], ["Ba", "1c", 0.5, 0, 0.292], ["Ba", "1d", 0.5, 0.5, 0.7809], ["Rh", "1a", 0, 0, 0.6749], ["Rh", "1b", 0, 0.5, 0.1724], ["Rh", "1c", 0.5, 0, 0.6005], ["Cu", "1d", 0.5, 0.5, 0.1005]], "relaxed_in": "r²SCAN", "starting_structure": "a calculated one from the Alexandria database"}, "ground_state": {"method": "r²SCAN", "program": "dft", "energy_above_hull_meV_per_atom": 29, "magnetic_order": "ferromagnetic", "kind_of_order_is_decided_in_this_method": false}, "notes_on_the_results": {"notes": ["In this calculation it is a metal.", "All of one atom's couplings add up to: Rh1 +31.5, Rh3 +30.9 meV. The model fades them out between 12 and 24 Å, and each sum is of the faded ones, though the chief couplings are given whole.", "In the model this order is stable against every small turn, so no spiral, canting or other order lies lower.", "In a classical Monte Carlo (UppASD) it orders at 27 K, against 121 K in mean field. Its couplings of over a twentieth of the strongest join the spins only into chains. The Monte Carlo's figure then rests on what little holds the order together, and on the shape of the sample that was simulated, so it isn't given as a value. Whether and where the real crystal orders would also depend on quantum fluctuations and on the anisotropy, which is left out.", "The magnons are from linear spin-wave theory without anisotropy, and the long waves' energy doesn't go as the square of their wavevector, so no stiffness is given for them. The higher magnons would be broadened by the electrons' spin flips. The model holds these small moments at a fixed size, so its magnons may be far off.", "The response is on a k-mesh of 432 points, with a smearing of 0.1 eV.", "A metal's distant couplings converge slowly. In our test on 142 metals of up to 16 atoms, by the force theorem, a k-mesh 1.5 times as fine, with the couplings faded out by 36 Å, changed the mean-field temperature by a median 1%. It changed those stiffnesses and magnon speeds that we would give as values by a median 3%, and one in ten by over 14%, and it reversed the order's stability against small turns in 9 of the metals.", "The remaining notes are on the crystal's structure and ground state.", "The magnetic order is undecided, since the lowest states are too close to rank with confidence. DFT often gives a metal weak moments that the real one lacks, so this one's may not be real."]}, "run_times": {"this_property": ["r²SCAN single point (8 atoms, 64 k-points, spin-polarised, light settings): 18 s on 4 vCPUs (AMD EPYC).", "r²SCAN single point with exchange couplings (8 atoms, 432 k-points, spin-polarised): 4.5 min on 16 vCPUs (Intel Xeon).", "UppASD, classical Heisenberg Monte Carlo temperature scan with the model's ground state and spin waves (2 spins and 492 couplings per cell, supercells of some thousands of spins): 3.0 min on 2 vCPUs (AMD EPYC).", "Together these used 80 vCPU-minutes."]}}